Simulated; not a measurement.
{"formula": "Cu2SiS3", "space_group": "Cc", "property": "point defect", "of": {"defect": "Al on Si's site"}, "method": {"name": "HSE06 supercell at one k-point, with the atoms held where r²SCAN left them after a search in PBEsol, and corrected for its size", "program": "VASP 6.6.1, with our DFT code for the band gap and the permittivities, and pydefect 0.10.1 for the correction", "known_error": "Only two deep acceptors' levels were checked, which were 0.06 and 0.13 eV deeper than measured."}, "notes": ["Charges from +1 to −1 were calculated, in a supercell of 48 atoms whose images lie 9.6 Å apart. There, at one mean-value k-point, away from Γ, VASP relaxed six defect structures with PBEsol, and then, with r²SCAN, the best at each charge that the defect held. A relaxation stops, often at its first step in the second functional, once it is predicted to gain under 4 meV more in the first or 8 meV in the second, and that gain is counted. One that runs out of steps may have up to 50 meV left. The size correction (after Kumagai and Oba) uses a static permittivity of 9.0 to 10.7 by axis.", "Only the nearest neighbours are listed, so longer bonds may be left out.", "The remaining notes are on the crystal's structure and ground state.", "r²SCAN puts Cu's and Ag's filled d levels too high, so such a compound's gap is typically 0.6 to 1.1 eV too narrow, and can close."], "caution": "Some of these results are doubtful; see the notes after them.", "structure": {"cell": {"a": 6.308, "b": 11.103, "c": 6.288, "beta": 108.32}, "sites": [["Cu", "4a", 0, 0.0875, 0], ["Cu", "4a", 0, 0.2549, 0.4969], ["Si", "4a", 0.0215, 0.4152, 0.0197], ["S", "4a", 0.3716, 0.4158, 0.1168], ["S", "4a", 0.3821, 0.2387, 0.6171], ["S", "4a", 0.387, 0.0758, 0.1442]], "relaxed_in": "r²SCAN", "starting_structure": "a calculated one from the Materials Project"}, "values": {"host_band_gap_eV": 2.46, "stable_charges": [0, -1], "transition_levels": [{"charges": "0/-1", "above_valence_band_eV": null, "below_conduction_band_eV": null}]}, "ground_state": {"method": "r²SCAN", "program": "our DFT code", "energy_above_hull_meV_per_atom": 6, "magnetic_order": "none"}, "notes_on_the_results": {"notes": ["VASP then ran HSE06 on two of the defect's structures and on the perfect cell, with the atoms held. Those are the states that were stable in r²SCAN or might become so, and the hybrid hasn't tested any other charge. The valence-band top is the perfect cell's highest level, moved by r²SCAN's step from its k-point to the true top, and the gap of 2.5 eV is HSE06's by our DFT code.", "A carrier is widely spread in the hybrid. In so small a cell its exchange with itself and the size correction then make its level too deep, so that isn't settled. In our tests such acceptors came out 0.15 to 0.35 eV deeper than measured.", "As the Fermi level rises through the gap, the defect's charge goes from 0 to −1. (0/−1) isn't settled, and came out 0.34 eV above the valence-band top and 2.11 eV below the conduction-band bottom. No positive state was found to be stable in the gap.", "Counting from the valence-band top, the study from r²SCAN's energies, in the same gap, has (0/−1) at 0.18 eV.", "At a charge of −1, it has 4 S at 2.19 to 2.34 Å, where Si had 4 S at 2.10 to 2.25 Å. At a charge of 0, with one unpaired electron and 50% of the atoms' spin on four Cu and four S, it has 4 S at 2.20 to 2.34 Å, where Si had 4 S at 2.10 to 2.25 Å.", "At a charge of 0 a carrier has a wide orbital, which in so small a cell gains up to 0.16 eV too much by exchange with itself, so it may be bound that much less.", "HSE06 often makes so wide a gap too narrow, by a few tenths of an eV or, in the widest, by over 2 eV, so levels may lie further from one edge or both than is given, and one just inside the true gap may be missed."]}, "run_times": {"this_property": ["Our DFT code, r²SCAN single point (12 atoms, 45 k-points): 6 s on 4 vCPUs (AMD EPYC 9R45).", "Our DFT code, HSE06 single point with band energies (12 atoms, 45 k-points, bands at 4 k-points): 86 s on 16 vCPUs (AMD EPYC).", "Our DFT code, r²SCAN single point with band energies (12 atoms, 108 k-points, bands at 4 k-points): 20 s on 4 vCPUs (AMD EPYC).", "Our DFT code, r²SCAN DFPT Γ-point phonons, permittivity and Born charges with their ground state (12 atoms, 80 k-points, further k-points of its own for the field's response): 86 s on 16 vCPUs (AMD EPYC).", "pydefect, finite-size charge corrections, 6 runs: 2 to 3 s each on 4 vCPUs (AMD EPYC), summing to 15 s.", "Its runs, timed or not, include those on the perfect crystal, and the semilocal search for the defect's structures."]}}